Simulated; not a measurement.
{"material": "amorphous Ba₀.₇B₀.₃O₁.₁₅ on Si", "family": "amorphous insulators on silicon, germanium and other cubic channels", "design": {"channel": "Si", "host": "Ba", "guest": "B", "share": 0.3, "nitrogen": 0}, "what": "band alignment of amorphous Ba₀.₇B₀.₃O₁.₁₅ and Si(001), as the mean of 10 stacks", "method": "A stack is periodic, with two abrupt interfaces on Si(001), and has no native oxide, interlayer, hydrogen or fixed charge. The insulator has just enough extra anions to take the electrons of the faces' cut bonds. The insulator was melted and quenched between the faces by the learned potential PET-MAD, with every mass set to 25 u, under restraints that keep the channel whole, its back bonds free of anions, the anions apart and the film unpolarised. Then r²SCAN relaxed it for up to about eight steps at one k-point, with the channel's inner planes held, and lined up the two sides by the potentials at their atoms. The insulator's edges are medians over 6 cells of the glass alone, which PET-MAD quenched and r²SCAN relaxed. They are from PBE0 with 1/ε∞ of exact exchange, in one snapshot of PET-MAD's zero-point and 300 K vibrations. The channel's edges are HSE06's at r²SCAN's lattice, with the valence edge raised as spin–orbit coupling raises r²SCAN's. The code is our DFT code, but for the channel's lattice and spin–orbit shift and the glass's ε∞, which are VASP's. The optical permittivity is from r²SCAN in VASP.", "check_against_measurements": {"summary": "This method failed its check, against internal photoemission from one group on 12 channels and photoemission from seven groups on silicon. Between channels, a change in the insulator's conduction edge over the channel's valence edge was 0.68 eV off (root mean square), where 0.5 was allowed and predicting no change gives 0.70. A change of insulator was 0.69 eV off for electrons, against 0.64, and 0.87 for holes, against 0.92. Without silica, both were about twice as far off as predicting no change. Against internal photoemission, the conduction edges of insulators other than silica lay 0.5 eV too low on silicon, on average, and 0.5 eV too high on germanium. Barriers for holes were 0.7 eV too high on average, and Al₂O₃'s and HfO₂'s on silicon 0.9 to 2.3 eV too high. Nine of the alloy channels weren't compared, SiGe among them. The channel's gap, which the barrier for electrons subtracts, is unchecked, as are the density, the permittivity and the bonds.", "properties": {}}, "caveats": ["The potential feels no long-range field, and it sets where the ions near the interface end up, and so the interface's dipole. Melting eight pairs again in r²SCAN moved their mean barriers by up to 0.7 eV, and the standard errors leave that out.", "A stack has a gap if r²SCAN gives it over 0.3 eV at its one k-point. The others are averaged in, and the mean is unsound if they are the majority.", "By our own rule, a cell is partly crystallised if its cations' strongest Bragg peak is over half a perfect crystal's. Glassy ones have 0.15 to 0.4 of it, and some lie between.", "The hybrid's gaps of these glasses can miss those of real films by about 2 eV either way. Silica's is 9.9 eV against a measured 8.9 (Afanas'ev and Stesmans, 2000)."], "percent_of_stacks_with_a_gap": 90.0, "channel_gap_ev": 1.117, "values": {"electron_barrier_ev": 1.39, "hole_barrier_ev": 2.564, "insulator_gap_ev": 5.071, "density_g_cm3": 4.617, "optical_permittivity": 3.064}, "standard_errors_of_sampling": {"electron_barrier_ev": 0.14, "hole_barrier_ev": 0.126, "insulator_gap_ev": 0.162, "density_g_cm3": 0.041, "optical_permittivity": 0.032}, "standard_deviation_between_stacks_ev": 0.296, "with_the_glass_edges_from": {"r2scan": {"electron_barrier_ev": 0.732, "hole_barrier_ev": 1.179}, "hse06": {"electron_barrier_ev": 0.949, "hole_barrier_ev": 1.87}, "dielectric_dependent_pbe0_at_rest": {"electron_barrier_ev": 1.49, "hole_barrier_ev": 2.681}}, "partly_crystallised_but_counted_with_the_rest": {"stacks": "0 of 10", "cells_of_the_glass": "0 of 6"}, "definitions": "The barrier for holes is the channel's valence edge less the insulator's, and that for electrons is the insulator's conduction edge less the channel's. By our own rule, the glass's valence edge passes over one filled level for every 20 anions, which in oxides usually puts it 0.2 to 0.7 eV under the highest, and with nitrogen can put it further. Its conduction edge passes over up to as many empty levels that are spread over fewer than ten atoms.", "run_times": ["r²SCAN and HSE06 on the channel's crystal in our DFT code (8 atoms): 26 s on 16 vCPUs (Intel Xeon).", "melt, quench and vibrations of the glass with PET-MAD, 6 runs (101 atoms): 914 to 1,956 s each on 4 vCPUs (AMD EPYC, Intel Xeon).", "r²SCAN relaxation of the glass in our DFT code, 6 runs (101 atoms): 551 to 1,514 s each on 16 vCPUs (Intel Xeon).", "levels of the glass in our DFT code, once with HSE06 and twice with dielectric-dependent PBE0, 6 runs (101 atoms): 337 to 526 s each on 16 vCPUs (Intel Xeon).", "melt and quench of the insulator on the channel with PET-MAD, 10 runs (218 atoms): 871 to 1,357 s each on 16 vCPUs (AMD EPYC).", "r²SCAN relaxation of the stack in our DFT code, 10 runs (218 atoms): 170 to 433 s each on 16 vCPUs (AMD EPYC, Intel Xeon)."]}